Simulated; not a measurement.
{"film": "amorphous In₂O₃", "defect": "an oxygen vacancy", "method": "Plane-wave PAW DFT in VASP 6.6.1, with the potentials In_d, Ga_d_GW, Zn, O and H, at 450 eV, in a periodic amorphous cell of about 72 metal atoms, made self-consistent at the one k-point (¼, ¼, ¼). Each run begins with a rough one in PBEsol, which in a charged cell gives a BRMIX warning, as it starts from neutral atoms. Every run is a single point at a structure that r²SCAN relaxed in our DFT code, in a cell that a learned potential had quenched. A defect's structure is a minimum from a search about one site. It needn't be the lowest there, nor its charge the stable one. The cell has one defect for about 100 O, and a uniform background cancels any charge. Its O are matched to the perfect film's by the least movement, which also names any vacant site, and a distance from the defect is from the nearest of that site and its H. r²SCAN and LAK are meta-GGAs, and HSE06 is a screened hybrid. A shift is a core electron's binding energy, as XPS sees it, less its element's mean in the perfect cell. An initial-state shift has no hole, and is that of the depth of r²SCAN's 1s level, for the metals too. A shift with the hole comes from the cost in total energy of taking an electron from one atom's O 1s, In 3d, Ga 2p or Zn 2p shell and out of the cell, while the valence electrons relax, without spin, and the atoms and the other core electrons are held. That cost less the 1s level's depth is set against its mean over eight O, or two atoms of that metal, drawn at random from the perfect cell, and the difference is added to the initial-state shift. A defect's cell is aligned with the perfect one on the levels of the half of the atoms that lie furthest from the defect. The atoms described are any hydroxyl's O, the nearest metal to any H on metal and, where electrons are trapped, the nearby metal or pair of metals whose spheres gain most s electrons in r²SCAN. Beside an H, those must also match the metals that hold the electrons in our DFT code. If that leaves no O or no metal, the most changed one is added, which is that within 4 Å whose 1s level the defect moves most, up or down. In, Ga and Zn count as bonded to O within 2.65, 2.35 and 2.5 Å, and to H within 2.45, 2.2 and 2.25, and H to O within 1.3.", "film's_making": "The film is modelled by 7 cubic, periodic and stoichiometric cells of 180 atoms, with no surface and no hydrogen of their own. A learned potential cooled each from a melt, at 30 K/ps from 1,900 to 700 K, at no pressure. Most compositions were cooled more slowly, but those like this one then tend to crystallise. 5 more of this film's cells were dropped for beginning to crystallise. r²SCAN relaxed the cells to zero pressure, though a cube keeps a shear stress of about 1 GPa, and aged them: it put a vacancy (neutral, and +2) or a proton at each O, or a hydride beside each metal atom, relaxed, undid that and relaxed again, and kept any form that was over 0.04 eV lower with no O–O or metal–metal bond. A wider search can still find lower ones. A sputtered or ALD film isn't made so, and its structure may differ.", "known_errors": "An initial-state shift can have the wrong sign beside a defect: in our first 450 or so defects, r²SCAN's hole added 0.4 to 1.0 eV at a hydroxyl, and took 0.3 to 1.0 eV from a metal with trapped electrons, 0.2 ± 0.1 from a hydride's metal and 0.1 ± 0.2 from an O beside a vacancy. Beside a charged defect that was alone, with no free carriers, the shifts would be roughly 0.2 eV higher for each positive charge and lower for each negative one, which can be 100% of them, and that isn't added. The few drawn atoms leave the zero of the shifts with a hole unsure by about 0.04 eV, or 8% of a shift of 0.5 eV. In five defects' cells, a cutoff of 600 eV or four k-points moved r²SCAN's shifts by at most 0.01 eV, or 2% of their mean size. Between gases, such shifts were within about 5% of those of PySCF with all electrons, though each metal had only two or three gases. No larger cell was tried, and no second code has repeated a film.", "lab_check": "Against hydroxyls' measured O 1s shifts in eight crystalline hydroxides and oxyhydroxides, r²SCAN's were 14% (0.16 eV) off on average, mostly too small, which passes our bar of 25%. LAK's and HSE06's were 12% off. In amorphous InGaZnO₄, ZnGa₂O₄ and ZnAl₂O₄, seven separations of O 1s from a metal's line, less the same in that metal's own oxide, were 92% (0.23 eV) off in r²SCAN, which misses that bar, though the sources themselves scatter by 0.1 to 0.3 eV. The shifts of metal–metal bonds in GaSe and InSe had the right sign and were 33% too small, but are too few for a test. No shift at a vacancy or a hydride was checked.", "series": "XPS shifts: oxygen vacancies in amorphous In₂O₃", "cell": {"name": "cell 3, site 100", "atoms_with_no_defect": "In72 O108", "side_Å": 13.46, "film's_density_g/cm³": 6.77}, "charge": "+2", "metals_about_the_vacant_site_in_the_perfect_film": "In3", "atoms_within_4_Å_of_the_defect_or_described_below,_by_their_numbers_in_this_cell,_xyz_in_Å": "the vacant site: 0.00 0.00 0.00; In 51: -1.26 2.08 -0.03; In 54: -0.02 -1.64 2.05; In 62: 2.26 1.37 -0.83; O 81: 0.63 2.60 -0.91; O 109: 1.74 -2.08 1.02; O 122: -0.47 2.21 1.88; O 97: -1.93 -1.92 1.32; O 89: 2.61 1.01 1.17; O 144: -2.18 1.38 -1.75; O 175: 1.90 -1.63 -2.12; O 106: -3.22 1.16 0.70; O 101: -1.14 -0.66 -3.39; O 178: -0.07 -3.45 -1.65; O 166: -0.22 -0.60 3.78; In 50: 3.42 -0.85 1.52; In 10: 1.90 -3.25 -0.84; O 139: -3.24 -1.85 -1.04; In 20: -3.72 -0.91 0.75; In 40: -1.80 -3.41 -0.63", "atoms": [{"line": "O 1s of atom 122", "is": "the most changed O within 4 Å", "neighbours_(and_how_many_O_each_metal_has)": "In at 2.07 Å (5 O), In at 2.08 Å (6 O), In at 2.10 Å (5 O)", "from_the_defect_Å": 2.94, "in_the_perfect_film": "In at 2.03 Å (6 O), In at 2.06 Å (5 O), In at 2.11 Å (6 O)", "moved_from_there_Å": 0.16, "initial-state_shift_in_r²SCAN_eV": 0.01, "of_which_the_change_from_the_perfect_film_eV": 0.42, "shift_with_the_hole_eV": {"r²SCAN": 0.04, "LAK": 0.05, "HSE06": 0.06}}, {"line": "In 3d of atom 51", "is": "the most changed metal within 4 Å", "neighbours": "O at 2.07, 2.07, 2.15, 2.15 and 2.29 Å; nearest metal In at 3.24 Å", "from_the_defect_Å": 2.43, "in_the_perfect_film": "O at 2.11, 2.17, 2.17, 2.18, 2.20 and 2.37 Å; nearest metal In at 3.15 Å", "moved_from_there_Å": 0.27, "initial-state_shift_in_r²SCAN_eV": 0.31, "of_which_the_change_from_the_perfect_film_eV": 0.6, "shift_with_the_hole_eV": {"r²SCAN": 0.31, "LAK": 0.29, "HSE06": 0.35}}], "other_atoms_within_4_Å": {"columns": "the atom (and its neighbours), its distance from the defect in Å, its initial-state shift in r²SCAN, and the change in that from the perfect film, in eV", "rows": ["In 54 (4 O, was 5 O) 2.62 0.53 0.43", "In 62 (4 O) 2.77 0.44 0.32", "O 81 (In3) 2.83 0.19 0.40", "O 109 (In4) 2.90 0.84 0.18", "O 97 (In4) 3.03 0.66 0.41", "O 89 (In3) 3.03 0.26 0.27", "O 144 (In4) 3.12 0.00 0.08", "O 175 (In3) 3.28 -0.11 -0.06", "O 106 (In4) 3.49 0.75 0.35", "O 101 (In4) 3.64 -0.17 -0.04", "O 178 (In3) 3.83 -0.01 0.00", "O 166 (In3) 3.83 -0.08 0.20", "In 50 (4 O) 3.84 0.30 -0.03", "In 10 (6 O) 3.86 -0.24 -0.21", "O 139 (In4) 3.88 0.85 0.15", "In 20 (5 O) 3.90 0.78 0.25", "In 40 (5 O) 3.91 0.17 0.07"]}, "initial-state_shifts_in_r²SCAN_of_the_cell's_107_O": {"mean_change_from_the_perfect_film_of_the_12_within_4_Å_eV": 0.2, "greatest_eV": {"here": 0.85, "at_the_same_sites_in_the_perfect_film": 0.77}, "number_over_+0.8_eV": {"here": 3, "at_the_same_sites_in_the_perfect_film": 0}}, "rough_addition_to_the_shifts_beside_the_defect_if_it_were_alone,_with_no_background_or_free_carriers,_as_a_point_charge_in_the_film's_calculated_static_permittivity_eV": 0.31, "mean_seconds_for_one_hole_on_16_vCPUs,_with_the_last_two_starting_from_r²SCAN's_orbitals": {"the start in PBEsol": 244, "r²SCAN": 366, "LAK": 548, "HSE06": 2368}, "run_times": ["r²SCAN ground state, with core levels and field gradients, in VASP, 2 runs (179 to 180 atoms): 461 to 600 s each on 16 vCPUs (Intel Xeon).", "single points with a core hole in r²SCAN, then LAK, then HSE06, in VASP, 2 runs (179 atoms): 3,021 to 4,034 s each on 16 vCPUs (AMD EPYC, Intel Xeon).", "LAK ground state, with core levels and field gradients, in VASP (179 atoms): 909 s on 16 vCPUs (AMD EPYC).", "HSE06 ground state, with core levels and field gradients, in VASP (179 atoms): 3,361 s on 16 vCPUs (AMD EPYC)."]}